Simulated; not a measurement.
{"formula": "LaYNpO6", "space_group": "P-31c", "property": "magnetic ground state among collinear orders", "method": {"name": "r²SCAN+U (U = 1 eV on Np)", "program": "dft", "known_error": "Our tests don't give its error for the magnetic order of a compound of Np or Pu, and it can choose the wrong order, or give one to a crystal that really has none."}, "notes": ["The moments are spins alone, and a site's is that within a sphere whose radius is about 0.4 of its atom's shortest bond.", "The values with spin–orbit coupling rest on a further run, with no atom moved and the spins started along c. All the others leave it out. A small change in an actinide's spin doesn't show that the coupling matters little.", "The moments on neptunium are the spins alone, without the orbital moment, which opposes the spin and is usually as large or larger. The real moments on neptunium, and their order, may be quite different, or they may vanish.", "With spin–orbit coupling a gap in r²SCAN+U is usually too narrow, so it needn't be nearer the real one than the gap without."], "caution": "Some of these results are doubtful; see the notes after them.", "values": {"magnetic_order": "ferromagnetic", "kind_of_order_is_decided_in_this_method": false, "net_moment_μB_per_formula_unit": 1.0, "magnetisation_T": 0.082, "site_moments_μB": {"Np": 1.05, "O": -0.05}, "with_spin_orbit": {"sizes_of_spin_moments_μB": {"Np": 0.97}, "net_spin_moment_μB_per_formula_unit": 0.94}, "without_it_on_the_same_k_points": {"sizes_of_spin_moments_μB": {"Np": 1.05}, "net_spin_moment_μB_per_formula_unit": 1.0}, "list_of_orders": [{"order": "spins opposed in none of the Np–Np pairs at 5.78 Å and half at 5.95 Å", "energy_meV_per_magnetic_atom": 0.0}, {"order": "parallel spins", "energy_meV_per_magnetic_atom": 0}, {"order": "spins opposed in none of the Np–Np pairs at 5.78 Å and all at 5.95 Å", "energy_meV_per_magnetic_atom": 0.0}, {"order": "spins opposed in 2/3 of the Np–Np pairs at 5.78 Å and 1/3 at 5.95 Å", "energy_meV_per_magnetic_atom": 0.1}]}, "structure": {"cell": {"a": 5.783, "c": 9.845}, "sites": [["La", "2b", 0, 0, 0], ["Y", "2c", "1/3", "2/3", 0.25], ["Np", "2d", "2/3", "1/3", 0.25], ["O", "12i", 0.0252, 0.3686, 0.6384]], "relaxed_in": "r²SCAN+U (U = 1 eV on Np)", "starting_structure": "a calculated one from the Alexandria database"}, "ground_state": {"method": "r²SCAN+U", "program": "dft", "energy_above_hull_meV_per_atom": 56}, "notes_on_the_results": {"notes": ["By their coarse meshes of k-points, the list's energies can be several meV off.", "The lowest orders that were compared lie within 1 meV per magnetic atom of each other, so in this method the crystal would order only below about 10 K, if at all, unless other pairs of spins couple more strongly.", "The magnetic order is undecided, since the lowest states are too close to rank with confidence. One of them has opposed spins and no net moment, and the values are for another.", "This is the lowest state found from seven collinear starts. The list's distances and energies, per Np, are from rougher runs with fewer k-points, on the structure relaxed from parallel spins. The gap depends on the order: in r²SCAN+U and on the same k-points, another state, with opposed spins and no net moment, has a gap that is 0.09 eV wider. The list leaves out further states, from +0.3 up.", "The electrons with a U may settle in several states, and this is the lowest that a search found in this cell."]}}